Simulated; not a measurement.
{"material": "amorphous Al₂₅Zn₉Te₆₆ oxide", "family": "optical oxide films and glasses", "design": {"base": "Te", "second": "Zn", "second_percent": 9, "third": "Al", "third_percent": 25, "fourth": null, "fourth_percent": 0}, "nominal_atomic_percent": {"Al": 8.98, "O": 64.09, "Te": 23.7, "Zn": 3.23}, "method": "One cell of this glass, which learned potentials quenched from the melt and DFT then relaxed. One cell's values scatter about the glass's. Springs kept the hot anions from pairing. So fast a quench leaves more disorder than a real glass has, and the composition may really crystallise or unmix. VASP then calculated the cells in r²SCAN+rVV10 at one k-point, without spin. A cell counts as relaxed if no force is over 0.15 eV/Å. A learned potential proposes how the ions follow a strain or a field, and directions in which it slides are pinned. That can leave one cell's modulus a fifth too high. The moduli are Voigt's averages, an upper bound. Neighbours are counted within 1.32 times the cation's usual distance to its three nearest anions, and their means are over the cations. The mean bond length averages each kind of bond's median. The formation energy is from the elements' crystals and molecules, whose runs had their own cutoff and k-meshes, with no correction. The electrons' responses are plain r²SCAN's. The spectrum is of independent electrons on a finer mesh, with the empty bands raised by HSE06's shift. Tauc's line is fitted where α is 30,000 to 200,000 per cm, and no gap is given where it ends well below the cells' lowest transitions. The index is at 633 nm, from ε∞ in a finite field, with that spectrum's dispersion.", "check_against_measurements": {"summary": "Against measurements on dense films and bulk glasses of oxides and oxynitrides, this method's mean error, and its root-mean-square error in a change, were: density 1% low and 5% (45 cases); Young's modulus 18% low and 21% (29 cases); index 1% high and 3% (34 cases); dielectric constant κ 3% low and 37% (76 cases); Tauc gap 13% low and 23% (31 cases, and 1 with no value). Over amorphous materials of all sorts, they were 1% high and 2% for 50 bond lengths, and 1% high and 13% for 53 coordination numbers. No formation energy or thermal conductivity was compared.", "properties": {"density": {"bar": "met", "least_change_taken_as_resolved": "12%"}, "Young's modulus": {"bar": "missed, with an error in a change of 21% (23% among films), against a bar of 11% and 64% for predicting no change", "least_change_taken_as_resolved": "26%"}, "refractive index": {"bar": "missed, with an error in a change of 4.1% among films, against a bar of 3.5% and 19% for predicting no change", "least_change_taken_as_resolved": "7%"}, "dielectric constant κ": {"bar": "missed, with an error in a change of 37% (45% among films), against a bar of 15% and 90% for predicting no change", "least_change_taken_as_resolved": "57%"}, "Tauc gap": {"bar": "missed, with an error in a change of 23%, against a bar of 9% and 39% for predicting no change", "least_change_taken_as_resolved": "26%"}, "mean bond length": {"bar": "missed, with an error in a change of 2.7% among films, against a bar of 2% and 22% for predicting no change", "least_change_taken_as_resolved": "4%"}, "mean coordination number": {"bar": "missed, with an error in a change of 13% (15% among films), against a bar of 10% and 69% for predicting no change", "least_change_taken_as_resolved": "17%"}}}, "atoms_in_the_cell": {"Al": 10, "O": 66, "Te": 24, "Zn": 3}, "density_g_per_cm3": 5.014, "youngs_modulus_gpa": 48.284, "mean_coordination": 3.973, "mean_bond_length_angstrom": 1.904, "formation_energy_ev_per_atom": -1.625, "static_dielectric_constant": 14.267, "refractive_index": 2.028, "tauc_gap_ev": 3.793, "bulk_modulus_gpa": 38.078, "shear_modulus_gpa": 18.734, "electronic_dielectric_constant": 3.912, "hse06_gap_between_levels_at_gamma_ev": 4.012, "failures": [], "structure_from_the_learned_potential": {"cubic_cell_side_angstrom": 11.295, "positions_angstrom": {"Al": [[9.432, 10.33, 10.334], [9.444, 5.548, 4.44], [4.92, 0.19, 4.706], [2.296, 2.315, 10.203], [8.101, 10.448, 5.836], [10.882, 1.305, 0.29], [7.52, 7.492, 6.005], [11.112, 2.575, 3.186], [2.822, 2.621, 3.926], [11.009, 0.017, 5.334]], "O": [[10.065, 7.183, 4.126], [8.131, 9.307, 10.978], [2.75, 3.993, 11.097], [2.652, 10.232, 10.986], [2.173, 7.187, 8.723], [4.223, 0.711, 6.272], [2.281, 5.914, 1.518], [10.776, 10.862, 0.02], [4.156, 3.685, 3.604], [4.176, 5.413, 8.692], [7.054, 4.423, 0.779], [1.52, 2.899, 2.813], [1.255, 0.071, 6.167], [5.316, 7.926, 0.28], [3.081, 9.07, 6.82], [10.598, 7.309, 1.078], [6.415, 1.562, 0.512], [10.745, 5.293, 5.789], [4.395, 9.814, 4.43], [7.894, 2.053, 4.908], [0.781, 8.455, 2.795], [9.491, 0.253, 6.289], [4.133, 10.882, 8.797], [6.45, 11.12, 5.925], [7.451, 10.652, 1.758], [5.732, 3.53, 9.845], [1.957, 2.868, 5.404], [10.141, 2.108, 10.122], [8.278, 10.61, 4.088], [3.025, 8.311, 1.491], [1.741, 3.361, 8.85], [10.294, 1.863, 1.826], [3.515, 7.519, 4.463], [6.852, 4.095, 7.665], [6.736, 6.21, 10.003], [10.184, 4.076, 3.501], [4.868, 5.596, 0.906], [3.396, 0.93, 3.728], [4.554, 8.107, 8.97], [4.687, 10.525, 1.709], [11.283, 2.176, 7.232], [10.731, 1.564, 4.566], [6.375, 7.209, 7.331], [8.29, 1.694, 7.906], [5.447, 6.108, 3.566], [8.174, 5.885, 5.697], [8.228, 0.42, 10.386], [0.479, 5.395, 10.508], [6.57, 8.261, 4.759], [5.922, 1.009, 3.515], [8.848, 7.11, 8.315], [9.784, 4.604, 0.7], [1.758, 10.676, 2.136], [10.947, 7.933, 9.748], [6.534, 10.047, 8.192], [10.864, 9.764, 4.621], [1.201, 7.543, 5.651], [8.198, 5.478, 3.059], [2.049, 5.268, 6.888], [9.377, 4.12, 8.732], [9.718, 9.967, 8.637], [3.932, 1.719, 10.538], [8.595, 8.852, 6.355], [1.678, 0.812, 9.218], [4.788, 4.831, 6.052], [1.118, 2.132, 0.176]], "Te": [[6.642, 6.39, 0.59], [2.39, 9.028, 5.052], [9.305, 2.236, 6.162], [5.035, 3.884, 7.943], [1.278, 4.372, 0.937], [8.613, 3.957, 2.015], [10.105, 6.447, 10.823], [5.67, 4.463, 4.422], [6.503, 8.116, 9.0], [8.363, 2.614, 9.574], [1.842, 1.769, 6.963], [5.147, 8.149, 3.562], [6.765, 10.767, 0.008], [3.625, 7.134, 7.534], [3.565, 6.894, 0.245], [1.229, 5.634, 5.274], [1.323, 9.149, 1.003], [2.358, 10.351, 9.126], [10.206, 8.729, 3.151], [3.358, 0.447, 1.745], [5.099, 2.909, 0.217], [7.737, 0.832, 3.099], [10.244, 8.322, 7.914], [5.579, 0.328, 7.645]], "Zn": [[1.91, 5.281, 8.971], [11.13, 3.313, 8.853], [8.348, 5.332, 7.592]]}}, "structure_relaxed_by_dft": {"cubic_cell_side_angstrom": 11.493, "positions_angstrom": {"Al": [[9.495, 10.659, 10.546], [9.654, 5.656, 4.518], [5.009, 0.119, 4.828], [2.281, 2.368, 10.387], [8.21, 10.627, 5.863], [11.007, 1.452, 0.281], [7.622, 7.63, 6.1], [11.228, 2.61, 3.251], [2.782, 2.59, 4.05], [11.102, 11.454, 5.348]], "O": [[10.479, 7.196, 4.086], [8.205, 9.624, 11.225], [2.762, 4.089, 11.192], [2.843, 10.406, 11.248], [2.358, 7.146, 8.908], [4.284, 0.588, 6.403], [2.434, 5.987, 1.487], [10.853, 11.222, 11.475], [4.064, 3.75, 3.77], [4.374, 5.41, 8.729], [7.28, 4.65, 0.765], [1.456, 2.844, 2.975], [1.168, 0.002, 6.16], [5.316, 8.074, 0.396], [3.173, 9.162, 7.023], [10.909, 7.538, 0.966], [6.375, 1.635, 0.55], [10.944, 5.423, 5.913], [4.453, 9.932, 4.574], [7.949, 2.036, 5.128], [0.769, 8.743, 2.816], [9.61, 0.219, 6.366], [4.18, 11.189, 8.992], [6.546, 11.253, 6.021], [7.604, 11.063, 1.755], [5.815, 3.432, 9.894], [2.051, 2.759, 5.613], [10.265, 2.242, 10.287], [8.367, 10.866, 4.119], [2.993, 8.427, 1.533], [1.778, 3.34, 8.953], [10.429, 1.996, 1.829], [3.556, 7.643, 4.616], [7.129, 4.272, 7.878], [6.852, 6.433, 10.214], [10.3, 4.109, 3.642], [4.963, 5.689, 0.738], [3.477, 0.921, 3.836], [4.732, 8.15, 9.151], [4.779, 10.666, 1.889], [11.481, 2.081, 7.353], [10.815, 1.524, 4.596], [6.541, 7.318, 7.483], [8.498, 1.762, 8.039], [5.393, 6.189, 3.514], [8.411, 6.084, 5.773], [8.248, 0.528, 10.521], [0.554, 5.485, 10.737], [6.561, 8.259, 4.859], [5.996, 0.988, 3.645], [9.023, 7.264, 8.438], [10.061, 4.823, 0.842], [1.889, 10.907, 2.186], [11.247, 7.921, 9.771], [6.484, 10.134, 8.302], [10.927, 9.877, 4.676], [1.244, 7.672, 5.842], [8.404, 5.65, 3.126], [2.065, 5.32, 6.98], [9.642, 4.199, 8.788], [9.802, 10.055, 8.917], [3.914, 1.786, 10.772], [8.65, 9.03, 6.401], [1.696, 0.786, 9.555], [5.094, 4.963, 6.093], [1.046, 2.315, 0.139]], "Te": [[6.71, 6.555, 0.607], [2.471, 9.138, 5.283], [9.443, 2.205, 6.245], [5.311, 3.951, 7.961], [1.356, 4.492, 0.896], [8.788, 4.148, 2.044], [10.392, 6.553, 11.004], [5.659, 4.545, 4.347], [6.677, 8.239, 9.125], [8.541, 2.787, 9.637], [1.804, 1.605, 7.067], [5.146, 8.272, 3.666], [6.868, 11.059, 0.026], [3.795, 7.19, 7.727], [3.637, 7.052, 0.239], [1.223, 5.778, 5.414], [1.413, 9.401, 1.067], [2.468, 10.585, 9.421], [10.404, 8.801, 3.206], [3.519, 0.449, 1.887], [5.139, 2.986, 0.099], [7.807, 0.914, 3.202], [10.406, 8.494, 8.106], [5.654, 0.25, 7.747]], "Zn": [[2.022, 5.247, 9.069], [11.361, 3.271, 8.927], [8.679, 5.469, 7.625]]}}, "run_times": ["melt and quench on the learned potential PET-MAD-S 1.6 (with VASP's single points, to correct its pressure), 6 runs (98 to 103 atoms): 4,804 to 7,958 s each on 4 vCPUs (AMD EPYC, Intel Xeon).", "r²SCAN+rVV10 relaxation in VASP, 6 runs (98 to 103 atoms): 884 to 2,756 s each on 16 vCPUs (AMD EPYC, Intel Xeon).", "r²SCAN response to a field in VASP, 4 runs (98 to 103 atoms): 716 to 1,842 s each on 16 vCPUs (AMD EPYC, Intel Xeon).", "r²SCAN+rVV10 force constants in VASP, 4 runs (98 to 103 atoms): 940 to 1,169 s each on 16 vCPUs (AMD EPYC, Intel Xeon).", "r²SCAN+rVV10 elastic constants in VASP, 6 runs (98 to 103 atoms): 1,829 to 2,573 s each on 16 vCPUs (AMD EPYC, Intel Xeon).", "HSE06 levels in VASP, 4 runs (98 to 103 atoms): 194 to 229 s each on 16 vCPUs (AMD EPYC).", "r²SCAN optical spectrum in VASP, 4 runs (98 to 103 atoms): 561 to 798 s each on 16 vCPUs (AMD EPYC, Intel Xeon)."]}